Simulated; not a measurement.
{"material": "amorphous La₀.₆Ta₀.₄O₁.₉ on GaN", "family": "amorphous insulators on GaN and silicon carbide", "design": {"channel": "GaN", "host": "La", "guest": "Ta", "share": 0.4, "nitrogen": 0}, "what": "one periodic stack of amorphous La₀.₆Ta₀.₄O₁.₉ and GaN(0001), with two interfaces", "formula": "Ga120La20Ta14H18N120O74", "method": "Quenched from the melt with the learned potential PET-MAD, and partly relaxed in r²SCAN with the channel's inner planes held. The barriers use this stack's line-up, HSE06 edges for the channel, and dielectric-dependent PBE0 edges for the vibrating glass. The channel is two mirrored halves, whose backs are capped with hydrogen and face each other across a gap.", "check_against_measurements": {"summary": "Barriers for holes were compared with 18 photoemission values from three groups, mostly of simple oxides on GaN. A change of insulator within one group's values was 0.63 eV off, against 1.03 eV for predicting no change, but among the metal oxides alone it was hardly better than predicting no change. Barriers for electrons failed the same check (1.6 eV off, no better than no change), and oxynitrides, the interface's own dipole and the other properties are unchecked.", "properties": {"barrier for holes": {"bar": "missed, with an error in a change of 0.63 eV, where 0.5 was allowed and predicting no change gives 1.03", "least_change_taken_as_resolved": "0.65 eV"}}, "failed": {"barrier for electrons": "an error in a change of 1.63 eV, against a bar of 0.50 and 1.60 for predicting no change"}}, "known_limit": "Against 12 measured cases on GaN and SiC, ten of this method's conduction edges were within about 0.8 eV, as often high as low. MgO's was about 3 eV too low, and that of an oxide of Al and Ti 1.5 eV too high. So a change in the barrier for electrons between insulators was no better than predicting none.", "caveats": ["By our own rule, a cell is partly crystallised if its cations' strongest Bragg peak is over half a perfect crystal's. Glassy ones have 0.15 to 0.4 of it, and some lie between.", "The hybrid's gaps of these glasses can miss those of real films by about 2 eV either way. Silica's is 9.9 eV against a measured 8.9 (Afanas'ev and Stesmans, 2000), and MgO's barriers on GaN are 2.3 eV for holes and 0.1 for electrons, against a measured 1.2 and 2.8 (Supardan and colleagues, 2019)."], "against_photoemission": "This very pair wasn't compared. In the check's La₂O₃ on GaN, the barrier for holes is 0.97 eV below one group's measured value. This design may miss by another amount.", "quench_ps": 13.8, "partly_crystallised": false, "strongest_bragg_peak_of_the_cations": 0.253, "barriers_ev": {"electrons": 1.515, "holes": 1.205}, "r2scan_gap_at_one_k_point_ev": 2.2, "largest_force_left_ev_angstrom": 0.298, "structure_from_learned_potential": {"lattice_angstrom": [[9.567, 5.524, 0.0], [-9.567, 5.524, 0.0], [0.0, 0.0, 46.341]], "sites_fractional": [["Ga", 0.9943, 0.4897, 0.6084], ["Ga", 0.1651, 0.8242, 0.6051], ["Ga", 0.995, 0.9986, 0.6054], ["Ga", 0.1721, 0.331, 0.6082], ["Ga", 0.3339, 0.6702, 0.6053], ["Ga", 0.3217, 0.1517, 0.6056], ["Ga", 0.4977, 0.5004, 0.6027], ["Ga", 0.6627, 0.8291, 0.6023], ["Ga", 0.498, 0.9994, 0.6056], ["Ga", 0.6558, 0.3307, 0.6071], ["Ga", 0.8359, 0.6638, 0.6048], ["Ga", 0.8281, 0.1625, 0.6023], ["N", 0.1602, 0.655, 0.5919], ["N", 0.3299, 0.9922, 0.591], ["N", 0.1615, 0.1627, 0.5919], ["N", 0.3315, 0.5018, 0.5917], ["N", 0.4991, 0.8339, 0.5909], ["N", 0.4892, 0.3267, 0.5922], ["N", 0.6691, 0.6646, 0.5906], ["N", 0.8297, 0.9957, 0.5904], ["N", 0.662, 0.1684, 0.5915], ["N", 0.8296, 0.4937, 0.5931], ["N", 0.9995, 0.8328, 0.5923], ["N", 0.0017, 0.328, 0.5929], ["Ga", 0.1654, 0.6645, 0.5498], ["Ga", 0.3329, 0.999, 0.5493], ["Ga", 0.1661, 0.1668, 0.5498], ["Ga", 0.3322, 0.5001, 0.5495], ["Ga", 0.4992, 0.8335, 0.5489], ["Ga", 0.4986, 0.3318, 0.5496], ["Ga", 0.6675, 0.6664, 0.5486], ["Ga", 0.8337, 0.9996, 0.5485], ["Ga", 0.6653, 0.167, 0.5494], ["Ga", 0.8333, 0.4986, 0.5501], ["Ga", 0.0003, 0.8337, 0.5497], ["Ga", 0.0017, 0.3338, 0.5501], ["N", 0.0, 0.5, 0.5356], ["N", 0.1667, 0.8333, 0.5356], ["N", 0.0, 0.0, 0.5356], ["N", 0.1667, 0.3333, 0.5356], ["N", 0.3333, 0.6667, 0.5356], ["N", 0.3333, 0.1667, 0.5356], ["N", 0.5, 0.5, 0.5356], ["N", 0.6667, 0.8333, 0.5356], ["N", 0.5, 0.0, 0.5356], ["N", 0.6667, 0.3333, 0.5356], ["N", 0.8333, 0.6667, 0.5356], ["N", 0.8333, 0.1667, 0.5356], ["Ga", 0.0, 0.5, 0.4934], ["Ga", 0.1667, 0.8333, 0.4934], ["Ga", 0.0, 0.0, 0.4934], ["Ga", 0.1667, 0.3333, 0.4934], ["Ga", 0.3333, 0.6667, 0.4934], ["Ga", 0.3333, 0.1667, 0.4934], ["Ga", 0.5, 0.5, 0.4934], ["Ga", 0.6667, 0.8333, 0.4934], ["Ga", 0.5, 0.0, 0.4934], ["Ga", 0.6667, 0.3333, 0.4934], ["Ga", 0.8333, 0.6667, 0.4934], ["Ga", 0.8333, 0.1667, 0.4934], ["N", 0.1667, 0.6667, 0.4796], ["N", 0.3333, 1.0, 0.4796], ["N", 0.1667, 0.1667, 0.4796], ["N", 0.3333, 0.5, 0.4796], ["N", 0.5, 0.8333, 0.4796], ["N", 0.5, 0.3333, 0.4796], ["N", 0.6667, 0.6667, 0.4796], ["N", 0.8333, 1.0, 0.4796], ["N", 0.6667, 0.1667, 0.4796], ["N", 0.8333, 0.5, 0.4796], ["N", 0.0, 0.8333, 0.4796], ["N", 1.0, 0.3333, 0.4796], ["Ga", 0.1667, 0.6667, 0.4373], ["Ga", 0.3333, 1.0, 0.4373], ["Ga", 0.1667, 0.1667, 0.4373], ["Ga", 0.3333, 0.5, 0.4373], ["Ga", 0.5, 0.8333, 0.4373], ["Ga", 0.5, 0.3333, 0.4373], ["Ga", 0.6667, 0.6667, 0.4373], ["Ga", 0.8333, 1.0, 0.4373], ["Ga", 0.6667, 0.1667, 0.4373], ["Ga", 0.8333, 0.5, 0.4373], ["Ga", 0.0, 0.8333, 0.4373], ["Ga", 1.0, 0.3333, 0.4373], ["N", 0.0, 0.5, 0.4235], ["N", 0.1667, 0.8333, 0.4235], ["N", 0.0, 0.0, 0.4235], ["N", 0.1667, 0.3333, 0.4235], ["N", 0.3333, 0.6667, 0.4235], ["N", 0.3333, 0.1667, 0.4235], ["N", 0.5, 0.5, 0.4235], ["N", 0.6667, 0.8333, 0.4235], ["N", 0.5, 0.0, 0.4235], ["N", 0.6667, 0.3333, 0.4235], ["N", 0.8333, 0.6667, 0.4235], ["N", 0.8333, 0.1667, 0.4235], ["Ga", 0.0, 0.5, 0.3813], ["Ga", 0.1667, 0.8333, 0.3813], ["Ga", 0.0, 0.0, 0.3813], ["Ga", 0.1667, 0.3333, 0.3813], ["Ga", 0.3333, 0.6667, 0.3813], ["Ga", 0.3333, 0.1667, 0.3813], ["Ga", 0.5, 0.5, 0.3813], ["Ga", 0.6667, 0.8333, 0.3813], ["Ga", 0.5, 0.0, 0.3813], ["Ga", 0.6667, 0.3333, 0.3813], ["Ga", 0.8333, 0.6667, 0.3813], ["Ga", 0.8333, 0.1667, 0.3813], ["N", 0.1667, 0.6667, 0.3675], ["N", 0.3333, 1.0, 0.3675], ["N", 0.1667, 0.1667, 0.3675], ["N", 0.3333, 0.5, 0.3675], ["N", 0.5, 0.8333, 0.3675], ["N", 0.5, 0.3333, 0.3675], ["N", 0.6667, 0.6667, 0.3675], ["N", 0.8333, 1.0, 0.3675], ["N", 0.6667, 0.1667, 0.3675], ["N", 0.8333, 0.5, 0.3675], ["N", 0.0, 0.8333, 0.3675], ["N", 1.0, 0.3333, 0.3675], ["H", 0.3333, 1.0, 0.3455], ["H", 0.1667, 0.1667, 0.3455], ["H", 0.3333, 0.5, 0.3455], ["H", 0.5, 0.8333, 0.3455], ["H", 0.6667, 0.6667, 0.3455], ["H", 0.6667, 0.1667, 0.3455], ["H", 0.8333, 0.5, 0.3455], ["H", 0.0, 0.8333, 0.3455], ["H", 1.0, 0.3333, 0.3455], ["Ga", 0.995, 0.5023, 0.9997], ["Ga", 0.1632, 0.8293, 0.0], ["Ga", 0.0004, 0.9987, 0.0007], ["Ga", 0.1687, 0.3322, 0.0015], ["Ga", 0.3355, 0.6696, 0.9993], ["Ga", 0.3305, 0.1605, 0.0006], ["Ga", 0.5, 0.4979, 0.0073], ["Ga", 0.6678, 0.8329, 0.9996], ["Ga", 0.5017, 0.0019, 0.0015], ["Ga", 0.6651, 0.3352, 0.9998], ["Ga", 0.8341, 0.6678, 0.9995], ["Ga", 0.8389, 0.1722, 0.9973], ["N", 0.1673, 0.6639, 0.0136], ["N", 0.3326, 0.9961, 0.014], ["N", 0.1661, 0.1657, 0.0145], ["N", 0.3338, 0.5016, 0.0136], ["N", 0.5024, 0.8343, 0.0139], ["N", 0.4941, 0.3287, 0.0147], ["N", 0.6665, 0.6665, 0.0138], ["N", 0.8335, 0.0014, 0.0125], ["N", 0.6696, 0.1682, 0.0133], ["N", 0.8303, 0.5014, 0.0145], ["N", 0.999, 0.8336, 0.0144], ["N", 0.0044, 0.3382, 0.0131], ["Ga", 0.1665, 0.6661, 0.0557], ["Ga", 0.333, 0.9989, 0.0562], ["Ga", 0.1665, 0.1662, 0.0564], ["Ga", 0.3319, 0.5006, 0.0569], ["Ga", 0.5004, 0.8335, 0.056], ["Ga", 0.4995, 0.331, 0.0571], ["Ga", 0.6689, 0.6686, 0.0568], ["Ga", 0.8336, 0.0011, 0.0554], ["Ga", 0.6679, 0.167, 0.0556], ["Ga", 0.8332, 0.5003, 0.0561], ["Ga", 0.0002, 0.8335, 0.0562], ["Ga", 0.9998, 0.334, 0.0556], ["N", 0.0, 0.5, 0.0699], ["N", 0.1667, 0.8333, 0.0699], ["N", 0.0, 0.0, 0.0699], ["N", 0.1667, 0.3333, 0.0699], ["N", 0.3333, 0.6667, 0.0699], ["N", 0.3333, 0.1667, 0.0699], ["N", 0.5, 0.5, 0.0699], ["N", 0.6667, 0.8333, 0.0699], ["N", 0.5, 0.0, 0.0699], ["N", 0.6667, 0.3333, 0.0699], ["N", 0.8333, 0.6667, 0.0699], ["N", 0.8333, 0.1667, 0.0699], ["Ga", 0.0, 0.5, 0.1121], ["Ga", 0.1667, 0.8333, 0.1121], ["Ga", 0.0, 0.0, 0.1121], ["Ga", 0.1667, 0.3333, 0.1121], ["Ga", 0.3333, 0.6667, 0.1121], ["Ga", 0.3333, 0.1667, 0.1121], ["Ga", 0.5, 0.5, 0.1121], ["Ga", 0.6667, 0.8333, 0.1121], ["Ga", 0.5, 0.0, 0.1121], ["Ga", 0.6667, 0.3333, 0.1121], ["Ga", 0.8333, 0.6667, 0.1121], ["Ga", 0.8333, 0.1667, 0.1121], ["N", 0.1667, 0.6667, 0.1259], ["N", 0.3333, 1.0, 0.1259], ["N", 0.1667, 0.1667, 0.1259], ["N", 0.3333, 0.5, 0.1259], ["N", 0.5, 0.8333, 0.1259], ["N", 0.5, 0.3333, 0.1259], ["N", 0.6667, 0.6667, 0.1259], ["N", 0.8333, 1.0, 0.1259], ["N", 0.6667, 0.1667, 0.1259], ["N", 0.8333, 0.5, 0.1259], ["N", 0.0, 0.8333, 0.1259], ["N", 1.0, 0.3333, 0.1259], ["Ga", 0.1667, 0.6667, 0.1681], ["Ga", 0.3333, 1.0, 0.1681], ["Ga", 0.1667, 0.1667, 0.1681], ["Ga", 0.3333, 0.5, 0.1681], ["Ga", 0.5, 0.8333, 0.1681], ["Ga", 0.5, 0.3333, 0.1681], ["Ga", 0.6667, 0.6667, 0.1681], ["Ga", 0.8333, 1.0, 0.1681], ["Ga", 0.6667, 0.1667, 0.1681], ["Ga", 0.8333, 0.5, 0.1681], ["Ga", 0.0, 0.8333, 0.1681], ["Ga", 1.0, 0.3333, 0.1681], ["N", 0.0, 0.5, 0.1819], ["N", 0.1667, 0.8333, 0.1819], ["N", 0.0, 0.0, 0.1819], ["N", 0.1667, 0.3333, 0.1819], ["N", 0.3333, 0.6667, 0.1819], ["N", 0.3333, 0.1667, 0.1819], ["N", 0.5, 0.5, 0.1819], ["N", 0.6667, 0.8333, 0.1819], ["N", 0.5, 0.0, 0.1819], ["N", 0.6667, 0.3333, 0.1819], ["N", 0.8333, 0.6667, 0.1819], ["N", 0.8333, 0.1667, 0.1819], ["Ga", 0.0, 0.5, 0.2242], ["Ga", 0.1667, 0.8333, 0.2242], ["Ga", 0.0, 0.0, 0.2242], ["Ga", 0.1667, 0.3333, 0.2242], ["Ga", 0.3333, 0.6667, 0.2242], ["Ga", 0.3333, 0.1667, 0.2242], ["Ga", 0.5, 0.5, 0.2242], ["Ga", 0.6667, 0.8333, 0.2242], ["Ga", 0.5, 0.0, 0.2242], ["Ga", 0.6667, 0.3333, 0.2242], ["Ga", 0.8333, 0.6667, 0.2242], ["Ga", 0.8333, 0.1667, 0.2242], ["N", 0.1667, 0.6667, 0.238], ["N", 0.3333, 1.0, 0.238], ["N", 0.1667, 0.1667, 0.238], ["N", 0.3333, 0.5, 0.238], ["N", 0.5, 0.8333, 0.238], ["N", 0.5, 0.3333, 0.238], ["N", 0.6667, 0.6667, 0.238], ["N", 0.8333, 1.0, 0.238], ["N", 0.6667, 0.1667, 0.238], ["N", 0.8333, 0.5, 0.238], ["N", 0.0, 0.8333, 0.238], ["N", 1.0, 0.3333, 0.238], ["H", 0.3333, 1.0, 0.26], ["H", 0.1667, 0.1667, 0.26], ["H", 0.3333, 0.5, 0.26], ["H", 0.5, 0.8333, 0.26], ["H", 0.6667, 0.6667, 0.26], ["H", 0.6667, 0.1667, 0.26], ["H", 0.8333, 0.5, 0.26], ["H", 0.0, 0.8333, 0.26], ["H", 1.0, 0.3333, 0.26], ["O", 0.0145, 0.0191, 0.96], ["O", 0.0151, 0.6771, 0.8424], ["La", 0.194, 0.6523, 0.8693], ["O", 0.1045, 0.578, 0.7174], ["O", 0.82, 0.4631, 0.8063], ["O", 0.283, 0.1589, 0.908], ["Ta", 0.0143, 0.5667, 0.8087], ["O", 0.3912, 0.5356, 0.8142], ["Ta", 0.5164, 0.8495, 0.9403], ["O", 0.4905, 0.9884, 0.6452], ["O", 0.6628, 0.817, 0.6434], ["O", 0.0397, 0.8822, 0.7379], ["O", 0.6361, 0.8225, 0.8167], ["Ta", 0.4381, 0.8518, 0.6744], ["O", 0.0388, 0.1651, 0.8165], ["O", 0.9155, 0.9211, 0.8643], ["O", 0.2218, 0.3497, 0.6469], ["O", 0.0206, 0.8352, 0.9141], ["O", 0.6567, 0.181, 0.7839], ["O", 0.8979, 0.3352, 0.8943], ["O", 0.2967, 0.126, 0.9616], ["O", 0.0289, 0.7261, 0.7823], ["O", 0.6728, 0.9791, 0.9152], ["Ta", 0.4741, 0.102, 0.8013], ["La", 0.8071, 0.0756, 0.7962], ["O", 0.796, 0.8356, 0.6904], ["O", 0.4128, 0.7266, 0.8512], ["O", 0.2873, 0.9717, 0.869], ["O", 0.4973, 0.9881, 0.96], ["O", 0.4713, 0.9373, 0.8125], ["Ta", 0.1685, 0.1663, 0.9402], ["O", 0.4426, 0.7428, 0.7665], ["O", 0.4113, 0.6918, 0.7001], ["La", 0.5641, 0.9671, 0.8675], ["O", 0.6464, 0.7686, 0.8774], ["O", 0.9667, 0.5113, 0.9602], ["O", 0.8911, 0.845, 0.8081], ["O", 0.7877, 0.1202, 0.6413], ["O", 0.2309, 0.2027, 0.7558], ["La", 0.1895, 0.5077, 0.6739], ["Ta", 0.9058, 0.7968, 0.7677], ["O", 0.352, 0.7002, 0.6454], ["O", 0.8283, 0.6589, 0.6462], ["O", 0.8234, 0.5399, 0.908], ["Ta", 0.0138, 0.3951, 0.7375], ["O", 0.3145, 0.8788, 0.6976], ["La", 0.7734, 0.4435, 0.8621], ["Ta", 0.421, 0.7194, 0.8081], ["Ta", 0.9594, 0.6602, 0.9343], ["O", 0.5271, 0.2797, 0.7195], ["O", 0.8669, 0.21, 0.959], ["Ta", 0.6817, 0.6667, 0.6635], ["O", 0.9723, 0.4427, 0.6479], ["O", 0.2358, 0.6904, 0.8076], ["O", 0.6045, 0.5668, 0.6972], ["La", 0.4404, 0.519, 0.8671], ["O", 0.5184, 0.1253, 0.8974], ["O", 0.8968, 0.1385, 0.6931], ["O", 0.2821, 0.0639, 0.8069], ["O", 0.7004, 0.604, 0.8437], ["La", 0.0752, 0.4204, 0.9298], ["O", 0.0606, 0.5009, 0.7722], ["O", 0.9642, 0.9954, 0.6462], ["O", 0.8282, 0.9189, 0.757], ["O", 0.2228, 0.4637, 0.8858], ["O", 0.1143, 0.6478, 0.9143], ["La", 0.273, 0.9338, 0.9244], ["O", 0.5246, 0.528, 0.6425], ["La", 0.0037, 0.2346, 0.8629], ["O", 0.038, 0.1567, 0.9116], ["O", 0.9534, 0.223, 0.7585], ["La", 0.7741, 0.2853, 0.6732], ["La", 0.6038, 0.7484, 0.7288], ["O", 0.6345, 0.3327, 0.9622], ["Ta", 0.3651, 0.1594, 0.7401], ["O", 0.4022, 0.8151, 0.9074], ["La", 0.1038, 0.9247, 0.8375], ["La", 0.2337, 0.7599, 0.7478], ["Ta", 0.752, 0.7898, 0.8434], ["La", 0.0282, 0.1003, 0.7279], ["O", 0.8412, 0.6917, 0.9603], ["O", 0.2558, 0.1213, 0.7053], ["O", 0.2988, 0.2531, 0.8525], ["Ta", 0.8101, 0.9959, 0.6666], ["O", 0.5273, 0.1907, 0.8387], ["O", 0.6244, 0.3224, 0.647], ["O", 0.7457, 0.6376, 0.756], ["O", 0.6262, 0.946, 0.6903], ["O", 0.8361, 0.3529, 0.7235], ["La", 0.7089, 0.2398, 0.931], ["La", 0.4147, 0.3107, 0.6703], ["O", 0.2012, 0.3284, 0.9603], ["O", 0.3678, 0.6846, 0.9599], ["La", 0.844, 0.9015, 0.9188], ["O", 0.6609, 0.8228, 0.9591], ["O", 0.3771, 0.0106, 0.7571], ["Ta", 0.4064, 0.186, 0.8744], ["O", 0.5443, 0.3771, 0.881], ["O", 0.29, 0.1145, 0.6447], ["O", 0.4756, 0.2708, 0.7767], ["O", 0.778, 0.1001, 0.8453], ["La", 0.1253, 0.918, 0.6733], ["O", 0.1327, 0.3539, 0.7156], ["La", 0.703, 0.396, 0.7597], ["O", 0.1389, 0.8031, 0.9615], ["O", 0.1505, 0.7913, 0.6435], ["O", 0.032, 0.4488, 0.8362], ["La", 0.2654, 0.2822, 0.8023]]}, "structure_after_r2scan": {"lattice_angstrom": [[9.567, 5.524, 0.0], [-9.567, 5.524, 0.0], [0.0, 0.0, 46.341]], "sites_fractional": [["Ga", 0.9919, 0.4912, 0.6085], ["Ga", 0.1627, 0.8239, 0.6048], ["Ga", 0.9967, 0.9994, 0.6057], ["Ga", 0.1714, 0.3337, 0.6079], ["Ga", 0.3355, 0.6728, 0.6046], ["Ga", 0.3232, 0.1549, 0.6056], ["Ga", 0.4973, 0.5036, 0.6031], ["Ga", 0.6642, 0.8341, 0.6029], ["Ga", 0.499, 0.002, 0.6046], ["Ga", 0.6569, 0.3332, 0.6071], ["Ga", 0.8315, 0.6675, 0.6064], ["Ga", 0.8316, 0.1657, 0.6023], ["N", 0.1601, 0.6562, 0.5917], ["N", 0.3289, 0.9936, 0.591], ["N", 0.1625, 0.1647, 0.592], ["N", 0.3318, 0.5036, 0.5913], ["N", 0.5004, 0.8368, 0.5903], ["N", 0.4902, 0.33, 0.5923], ["N", 0.6671, 0.6679, 0.5907], ["N", 0.8321, 0.9982, 0.5904], ["N", 0.6648, 0.1713, 0.5914], ["N", 0.8288, 0.4985, 0.5935], ["N", 0.9975, 0.8327, 0.5922], ["N", 0.0025, 0.3318, 0.5923], ["Ga", 0.1652, 0.6644, 0.5498], ["Ga", 0.3326, 0.9991, 0.5493], ["Ga", 0.166, 0.167, 0.5499], ["Ga", 0.3323, 0.5003, 0.5495], ["Ga", 0.4997, 0.8337, 0.5488], ["Ga", 0.4987, 0.3324, 0.5498], ["Ga", 0.6675, 0.6669, 0.549], ["Ga", 0.8338, 0.9997, 0.5488], ["Ga", 0.666, 0.1676, 0.5494], ["Ga", 0.8333, 0.4997, 0.5506], ["Ga", 0.9995, 0.8334, 0.5499], ["Ga", 0.0019, 0.3345, 0.5501], ["N", 0.0, 0.5, 0.5356], ["N", 0.1667, 0.8333, 0.5356], ["N", 0.0, 0.0, 0.5356], ["N", 0.1667, 0.3333, 0.5356], ["N", 0.3333, 0.6667, 0.5356], ["N", 0.3333, 0.1667, 0.5356], ["N", 0.5, 0.5, 0.5356], ["N", 0.6667, 0.8333, 0.5356], ["N", 0.5, 0.0, 0.5356], ["N", 0.6667, 0.3333, 0.5356], ["N", 0.8333, 0.6667, 0.5356], ["N", 0.8333, 0.1667, 0.5356], ["Ga", 0.0, 0.5, 0.4934], ["Ga", 0.1667, 0.8333, 0.4934], ["Ga", 0.0, 0.0, 0.4934], ["Ga", 0.1667, 0.3333, 0.4934], ["Ga", 0.3333, 0.6667, 0.4934], ["Ga", 0.3333, 0.1667, 0.4934], ["Ga", 0.5, 0.5, 0.4934], ["Ga", 0.6667, 0.8333, 0.4934], ["Ga", 0.5, 0.0, 0.4934], ["Ga", 0.6667, 0.3333, 0.4934], ["Ga", 0.8333, 0.6667, 0.4934], ["Ga", 0.8333, 0.1667, 0.4934], ["N", 0.1667, 0.6667, 0.4796], ["N", 0.3333, 1.0, 0.4796], ["N", 0.1667, 0.1667, 0.4796], ["N", 0.3333, 0.5, 0.4796], ["N", 0.5, 0.8333, 0.4796], ["N", 0.5, 0.3333, 0.4796], ["N", 0.6667, 0.6667, 0.4796], ["N", 0.8333, 1.0, 0.4796], ["N", 0.6667, 0.1667, 0.4796], ["N", 0.8333, 0.5, 0.4796], ["N", 0.0, 0.8333, 0.4796], ["N", 1.0, 0.3333, 0.4796], ["Ga", 0.1667, 0.6667, 0.4373], ["Ga", 0.3333, 1.0, 0.4373], ["Ga", 0.1667, 0.1667, 0.4373], ["Ga", 0.3333, 0.5, 0.4373], ["Ga", 0.5, 0.8333, 0.4373], ["Ga", 0.5, 0.3333, 0.4373], ["Ga", 0.6667, 0.6667, 0.4373], ["Ga", 0.8333, 1.0, 0.4373], ["Ga", 0.6667, 0.1667, 0.4373], ["Ga", 0.8333, 0.5, 0.4373], ["Ga", 0.0, 0.8333, 0.4373], ["Ga", 1.0, 0.3333, 0.4373], ["N", 0.0, 0.5, 0.4235], ["N", 0.1667, 0.8333, 0.4235], ["N", 0.0, 0.0, 0.4235], ["N", 0.1667, 0.3333, 0.4235], ["N", 0.3333, 0.6667, 0.4235], ["N", 0.3333, 0.1667, 0.4235], ["N", 0.5, 0.5, 0.4235], ["N", 0.6667, 0.8333, 0.4235], ["N", 0.5, 0.0, 0.4235], ["N", 0.6667, 0.3333, 0.4235], ["N", 0.8333, 0.6667, 0.4235], ["N", 0.8333, 0.1667, 0.4235], ["Ga", 0.0, 0.5, 0.3813], ["Ga", 0.1667, 0.8333, 0.3813], ["Ga", 0.0, 0.0, 0.3813], ["Ga", 0.1667, 0.3333, 0.3813], ["Ga", 0.3333, 0.6667, 0.3813], ["Ga", 0.3333, 0.1667, 0.3813], ["Ga", 0.5, 0.5, 0.3813], ["Ga", 0.6667, 0.8333, 0.3813], ["Ga", 0.5, 0.0, 0.3813], ["Ga", 0.6667, 0.3333, 0.3813], ["Ga", 0.8333, 0.6667, 0.3813], ["Ga", 0.8333, 0.1667, 0.3813], ["N", 0.1667, 0.6667, 0.3675], ["N", 0.3333, 1.0, 0.3675], ["N", 0.1667, 0.1667, 0.3675], ["N", 0.3333, 0.5, 0.3675], ["N", 0.5, 0.8333, 0.3675], ["N", 0.5, 0.3333, 0.3675], ["N", 0.6667, 0.6667, 0.3675], ["N", 0.8333, 1.0, 0.3675], ["N", 0.6667, 0.1667, 0.3675], ["N", 0.8333, 0.5, 0.3675], ["N", 0.0, 0.8333, 0.3675], ["N", 1.0, 0.3333, 0.3675], ["H", 0.3333, 1.0, 0.3455], ["H", 0.1667, 0.1667, 0.3455], ["H", 0.3333, 0.5, 0.3455], ["H", 0.5, 0.8333, 0.3455], ["H", 0.6667, 0.6667, 0.3455], ["H", 0.6667, 0.1667, 0.3455], ["H", 0.8333, 0.5, 0.3455], ["H", 0.0, 0.8333, 0.3455], ["H", 1.0, 0.3333, 0.3455], ["Ga", 0.9978, 0.5032, 0.9992], ["Ga", 0.1656, 0.831, 0.0], ["Ga", 0.0035, 0.0006, 0.0004], ["Ga", 0.1722, 0.3345, 0.0016], ["Ga", 0.3391, 0.672, 0.9985], ["Ga", 0.3336, 0.1616, 0.001], ["Ga", 0.5024, 0.4992, 0.0066], ["Ga", 0.6711, 0.835, 0.9993], ["Ga", 0.5038, 0.0039, 0.0015], ["Ga", 0.668, 0.3363, 0.9993], ["Ga", 0.8364, 0.6684, 0.9996], ["Ga", 0.8414, 0.1738, 0.9971], ["N", 0.1703, 0.6653, 0.0134], ["N", 0.3346, 0.9969, 0.0144], ["N", 0.1689, 0.1675, 0.0147], ["N", 0.3371, 0.5043, 0.0138], ["N", 0.5055, 0.8364, 0.0138], ["N", 0.4972, 0.3306, 0.0147], ["N", 0.6687, 0.6681, 0.0137], ["N", 0.8366, 0.0029, 0.0126], ["N", 0.672, 0.1696, 0.0134], ["N", 0.8335, 0.5025, 0.0144], ["N", 0.0014, 0.8354, 0.0144], ["N", 0.0075, 0.3399, 0.0132], ["Ga", 0.1669, 0.6661, 0.0554], ["Ga", 0.3332, 0.9988, 0.0562], ["Ga", 0.1666, 0.1664, 0.0564], ["Ga", 0.3323, 0.5011, 0.0566], ["Ga", 0.5006, 0.8337, 0.0558], ["Ga", 0.4999, 0.3314, 0.0569], ["Ga", 0.6689, 0.6688, 0.0565], ["Ga", 0.8339, 0.0012, 0.0552], ["Ga", 0.6681, 0.1672, 0.0554], ["Ga", 0.8337, 0.5004, 0.0559], ["Ga", 0.0005, 0.8339, 0.056], ["Ga", 0.0001, 0.3343, 0.0555], ["N", 0.0, 0.5, 0.0699], ["N", 0.1667, 0.8333, 0.0699], ["N", 0.0, 0.0, 0.0699], ["N", 0.1667, 0.3333, 0.0699], ["N", 0.3333, 0.6667, 0.0699], ["N", 0.3333, 0.1667, 0.0699], ["N", 0.5, 0.5, 0.0699], ["N", 0.6667, 0.8333, 0.0699], ["N", 0.5, 0.0, 0.0699], ["N", 0.6667, 0.3333, 0.0699], ["N", 0.8333, 0.6667, 0.0699], ["N", 0.8333, 0.1667, 0.0699], ["Ga", 0.0, 0.5, 0.1121], ["Ga", 0.1667, 0.8333, 0.1121], ["Ga", 0.0, 0.0, 0.1121], ["Ga", 0.1667, 0.3333, 0.1121], ["Ga", 0.3333, 0.6667, 0.1121], ["Ga", 0.3333, 0.1667, 0.1121], ["Ga", 0.5, 0.5, 0.1121], ["Ga", 0.6667, 0.8333, 0.1121], ["Ga", 0.5, 0.0, 0.1121], ["Ga", 0.6667, 0.3333, 0.1121], ["Ga", 0.8333, 0.6667, 0.1121], ["Ga", 0.8333, 0.1667, 0.1121], ["N", 0.1667, 0.6667, 0.1259], ["N", 0.3333, 1.0, 0.1259], ["N", 0.1667, 0.1667, 0.1259], ["N", 0.3333, 0.5, 0.1259], ["N", 0.5, 0.8333, 0.1259], ["N", 0.5, 0.3333, 0.1259], ["N", 0.6667, 0.6667, 0.1259], ["N", 0.8333, 1.0, 0.1259], ["N", 0.6667, 0.1667, 0.1259], ["N", 0.8333, 0.5, 0.1259], ["N", 0.0, 0.8333, 0.1259], ["N", 1.0, 0.3333, 0.1259], ["Ga", 0.1667, 0.6667, 0.1681], ["Ga", 0.3333, 1.0, 0.1681], ["Ga", 0.1667, 0.1667, 0.1681], ["Ga", 0.3333, 0.5, 0.1681], ["Ga", 0.5, 0.8333, 0.1681], ["Ga", 0.5, 0.3333, 0.1681], ["Ga", 0.6667, 0.6667, 0.1681], ["Ga", 0.8333, 1.0, 0.1681], ["Ga", 0.6667, 0.1667, 0.1681], ["Ga", 0.8333, 0.5, 0.1681], ["Ga", 0.0, 0.8333, 0.1681], ["Ga", 1.0, 0.3333, 0.1681], ["N", 0.0, 0.5, 0.1819], ["N", 0.1667, 0.8333, 0.1819], ["N", 0.0, 0.0, 0.1819], ["N", 0.1667, 0.3333, 0.1819], ["N", 0.3333, 0.6667, 0.1819], ["N", 0.3333, 0.1667, 0.1819], ["N", 0.5, 0.5, 0.1819], ["N", 0.6667, 0.8333, 0.1819], ["N", 0.5, 0.0, 0.1819], ["N", 0.6667, 0.3333, 0.1819], ["N", 0.8333, 0.6667, 0.1819], ["N", 0.8333, 0.1667, 0.1819], ["Ga", 0.0, 0.5, 0.2242], ["Ga", 0.1667, 0.8333, 0.2242], ["Ga", 0.0, 0.0, 0.2242], ["Ga", 0.1667, 0.3333, 0.2242], ["Ga", 0.3333, 0.6667, 0.2242], ["Ga", 0.3333, 0.1667, 0.2242], ["Ga", 0.5, 0.5, 0.2242], ["Ga", 0.6667, 0.8333, 0.2242], ["Ga", 0.5, 0.0, 0.2242], ["Ga", 0.6667, 0.3333, 0.2242], ["Ga", 0.8333, 0.6667, 0.2242], ["Ga", 0.8333, 0.1667, 0.2242], ["N", 0.1667, 0.6667, 0.238], ["N", 0.3333, 1.0, 0.238], ["N", 0.1667, 0.1667, 0.238], ["N", 0.3333, 0.5, 0.238], ["N", 0.5, 0.8333, 0.238], ["N", 0.5, 0.3333, 0.238], ["N", 0.6667, 0.6667, 0.238], ["N", 0.8333, 1.0, 0.238], ["N", 0.6667, 0.1667, 0.238], ["N", 0.8333, 0.5, 0.238], ["N", 0.0, 0.8333, 0.238], ["N", 1.0, 0.3333, 0.238], ["H", 0.3333, 1.0, 0.26], ["H", 0.1667, 0.1667, 0.26], ["H", 0.3333, 0.5, 0.26], ["H", 0.5, 0.8333, 0.26], ["H", 0.6667, 0.6667, 0.26], ["H", 0.6667, 0.1667, 0.26], ["H", 0.8333, 0.5, 0.26], ["H", 0.0, 0.8333, 0.26], ["H", 1.0, 0.3333, 0.26], ["O", 0.0249, 0.0281, 0.9602], ["O", 0.0264, 0.6861, 0.8447], ["La", 0.2011, 0.6563, 0.8693], ["O", 0.1505, 0.6042, 0.7206], ["O", 0.8257, 0.4871, 0.8091], ["O", 0.2961, 0.1676, 0.9087], ["Ta", 0.0234, 0.5788, 0.8096], ["O", 0.407, 0.5465, 0.8154], ["Ta", 0.5254, 0.8602, 0.9401], ["O", 0.5001, 0.9991, 0.6438], ["O", 0.6636, 0.8372, 0.6437], ["O", 0.0687, 0.8981, 0.7404], ["O", 0.6415, 0.8227, 0.8126], ["Ta", 0.4706, 0.8634, 0.6722], ["O", 0.0593, 0.1975, 0.8146], ["O", 0.9467, 0.9506, 0.8663], ["O", 0.2185, 0.3578, 0.6464], ["O", 0.021, 0.8386, 0.9148], ["O", 0.6846, 0.1944, 0.7852], ["O", 0.9257, 0.3411, 0.8939], ["O", 0.3039, 0.1268, 0.9622], ["O", 0.052, 0.7618, 0.7886], ["O", 0.6792, 0.9985, 0.9165], ["Ta", 0.494, 0.1143, 0.8], ["La", 0.8345, 0.0913, 0.793], ["O", 0.7933, 0.8426, 0.6918], ["O", 0.4207, 0.7448, 0.8497], ["O", 0.3042, 0.9739, 0.8695], ["O", 0.4951, 0.9893, 0.9604], ["O", 0.4786, 0.9421, 0.8097], ["Ta", 0.1827, 0.1758, 0.9408], ["O", 0.4497, 0.7442, 0.7645], ["O", 0.4981, 0.7135, 0.6906], ["La", 0.5659, 0.9806, 0.8674], ["O", 0.6616, 0.8069, 0.8786], ["O", 0.974, 0.512, 0.9597], ["O", 0.9117, 0.8878, 0.8087], ["O", 0.8119, 0.1346, 0.6414], ["O", 0.2763, 0.2453, 0.7542], ["La", 0.1831, 0.5188, 0.6708], ["Ta", 0.9293, 0.8215, 0.7697], ["O", 0.3562, 0.7074, 0.6442], ["O", 0.8079, 0.6716, 0.6465], ["O", 0.8294, 0.5352, 0.9093], ["Ta", 0.0377, 0.4157, 0.7358], ["O", 0.3384, 0.8686, 0.6959], ["La", 0.779, 0.4858, 0.8607], ["Ta", 0.4372, 0.7298, 0.8061], ["Ta", 0.9657, 0.6663, 0.9347], ["O", 0.562, 0.2941, 0.7185], ["O", 0.8722, 0.2108, 0.9592], ["Ta", 0.662, 0.6737, 0.6663], ["O", 0.9675, 0.444, 0.6477], ["O", 0.2401, 0.6858, 0.8035], ["O", 0.6157, 0.5597, 0.6986], ["La", 0.4754, 0.5675, 0.8671], ["O", 0.5332, 0.1459, 0.8974], ["O", 0.9264, 0.1456, 0.6935], ["O", 0.2992, 0.0714, 0.8032], ["O", 0.7237, 0.656, 0.8468], ["La", 0.0969, 0.4336, 0.9292], ["O", 0.0129, 0.5078, 0.7699], ["O", 0.9745, 0.9944, 0.6463], ["O", 0.8515, 0.9384, 0.7558], ["O", 0.2445, 0.4775, 0.8857], ["O", 0.1249, 0.6599, 0.9146], ["La", 0.2786, 0.9388, 0.9242], ["O", 0.5153, 0.5335, 0.643], ["La", 0.028, 0.2426, 0.8623], ["O", 0.0539, 0.1715, 0.9127], ["O", 0.996, 0.2533, 0.7587], ["La", 0.7557, 0.2652, 0.6737], ["La", 0.6251, 0.7446, 0.7322], ["O", 0.64, 0.3351, 0.9619], ["Ta", 0.4018, 0.1848, 0.7399], ["O", 0.4116, 0.823, 0.9072], ["La", 0.1233, 0.9374, 0.8367], ["La", 0.2419, 0.787, 0.7522], ["Ta", 0.7779, 0.8493, 0.8445], ["La", 0.0661, 0.1283, 0.7279], ["O", 0.8435, 0.6894, 0.9607], ["O", 0.2829, 0.1325, 0.7061], ["O", 0.2718, 0.2066, 0.8514], ["Ta", 0.8283, 0.0062, 0.6673], ["O", 0.5345, 0.1912, 0.8388], ["O", 0.6229, 0.3241, 0.6467], ["O", 0.7761, 0.6563, 0.7576], ["O", 0.6532, 0.9966, 0.6882], ["O", 0.8662, 0.3682, 0.7193], ["La", 0.7308, 0.2601, 0.9295], ["La", 0.4232, 0.3219, 0.6702], ["O", 0.2169, 0.3385, 0.961], ["O", 0.3754, 0.689, 0.9594], ["La", 0.8579, 0.927, 0.9189], ["O", 0.6686, 0.8309, 0.9588], ["O", 0.4111, 0.0318, 0.7555], ["Ta", 0.4121, 0.1923, 0.8738], ["O", 0.5373, 0.3907, 0.8753], ["O", 0.2968, 0.1218, 0.6448], ["O", 0.5091, 0.2883, 0.7769], ["O", 0.7895, 0.0495, 0.8446], ["La", 0.1499, 0.9266, 0.6737], ["O", 0.1548, 0.3739, 0.7127], ["La", 0.7408, 0.4122, 0.7602], ["O", 0.1417, 0.8056, 0.9617], ["O", 0.1405, 0.7859, 0.6431], ["O", 0.0434, 0.4574, 0.835], ["La", 0.2871, 0.2954, 0.8026]]}, "definitions": "The barrier for holes is the channel's valence edge less the insulator's, and that for electrons is the insulator's conduction edge less the channel's. By our own rule, the glass's valence edge passes over one filled level for every 20 anions, which in oxides usually puts it 0.2 to 0.7 eV under the highest, and with nitrogen can put it further. Its conduction edge passes over up to as many empty levels that are spread over fewer than ten atoms.", "run_times": ["r²SCAN and HSE06 on the channel's crystal (4 atoms): 11 s on 16 vCPUs (Intel Xeon).", "melt, quench and vibrations of the glass with PET-MAD, 6 runs (93 atoms): 707 to 1,874 s each on 4 vCPUs (AMD EPYC, Intel Xeon).", "r²SCAN relaxation of the glass in the DFT code, 6 runs (93 atoms): 169 to 746 s each on 16 vCPUs (AMD EPYC, Intel Xeon).", "levels of the glass in the DFT code, once with HSE06 and twice with dielectric-dependent PBE0, 6 runs (93 atoms): 213 to 417 s each on 16 vCPUs (AMD EPYC, Intel Xeon).", "melt and quench of the insulator on the channel with PET-MAD, 10 runs (276 atoms): 1,162 to 3,783 s each on 16 vCPUs (AMD EPYC, Intel Xeon).", "r²SCAN relaxation of the stack in the DFT code, 10 runs (366 atoms): 455 to 1,833 s each on 16 vCPUs (AMD EPYC, Intel Xeon)."]}